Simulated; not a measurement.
{"formula": "ZrRu4Sn3", "space_group": "I4/mmm", "property": "Mössbauer parameters", "of": {"nucleus": "99Ru"}, "method": {"name": "r²SCAN", "program": "dft", "known_error": "In our tests its isomer shifts missed 11 measured ones by 0.06 mm/s on average, of a range of 1.9."}, "notes": ["The parameters are for atoms at rest. Velocities are for the γ ray of 89.4 keV. The coupling is eQVzz, for the excited level's tabulated quadrupole moment Q of +231 mb (Stone, IAEA, INDC(NDS)-0833, 2021).", "The isomer shift is against Ru metal, from the density at the nucleus by a straight line that is fitted to the measured shifts of 11 sites. Four of those are complex ions, which we calculated in salts of our own choice. We haven't compared this nucleus's calculated couplings with measured ones.", "Spin–orbit coupling is left out, which can move the gradients at and beside Sn. In our tests it moved some heavy elements' by next to nothing, and Bi's in Bi₂Se₃ by over half."], "structure": {"cell": {"a": 4.538, "c": 12.838}, "sites": [["Zr", "2a", 0, 0, 0], ["Ru", "8g", 0, 0.5, 0.1272], ["Sn", "2b", 0, 0, 0.5], ["Sn", "4e", 0, 0, 0.2483]], "relaxed_in": "r²SCAN", "starting_structure": "a calculated one from the Alexandria database"}, "values": {"sites": {"Ru": {"isomer_shift_mm_per_s": -0.67, "quadrupole_coupling_mm_per_s": 0.07, "Vzz_1e21_V_per_m2": 0.91, "asymmetry": 0.46, "Vzz_axis": "at right angles to c"}}}, "ground_state": {"method": "r²SCAN", "program": "dft", "energy_above_hull_meV_per_atom": 34, "magnetic_order": "none"}, "notes_on_the_results": {"notes": ["By Löwdin's projections, Ru's d orbitals hold 7.62 electrons, and dxy + dx²−y² − (dxz + dyz)/2 − dz² is +0.03, with z along the axis of Vzz. These counts move charge from anions to cations, so they compare only between sites with like neighbours, and to about 0.03 electron. A positive imbalance makes Vzz more positive, but uneven p orbitals, which aren't counted, often outweigh it."]}, "run_times": {"this_property": ["r²SCAN single point with electric field gradients (8 atoms, 3,087 k-points): 12 s on 16 vCPUs (AMD EPYC).", "r²SCAN single point with electric field gradients (8 atoms, 1,600 k-points): 22 s on 4 vCPUs (AMD EPYC).", "r²SCAN single point (8 atoms, 800 k-points): 21 s on 4 vCPUs (AMD EPYC).", "Together these used 6.1 vCPU-minutes."]}}